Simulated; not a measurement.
{"formula": "Al5As2PSe3", "space_group": "Pmm2", "property": "refractive index and optical absorption", "method": {"name": "r²SCAN by independent particles, moved to HSE06's gap, without excitons, local fields, phonons or spin–orbit coupling", "program": "dft", "known_error": "In our tests on 54 crystals with direct gaps over 1.2 eV, it missed the refractive index measured below the gap by 3% on average, while Abbe numbers were about a quarter too high, and absorption near the edge was often only half the measured."}, "notes": ["The onsets share the error of HSE06's gap. In our tests on 150 semiconductors to which it gave 1 to 4 eV, HSE06 missed the measured gap by 0.3 eV on average, and was up to about 1 eV too narrow in ionic ones.", "The remaining notes are on the crystal's structure and ground state.", "The gap in r²SCAN is typically 20 to 30% too narrow, by our tests."], "caution": "Some of these results are doubtful; see the notes after them.", "values": {"refractive_index_at_long_wavelengths": 2.55, "electronic_permittivity": 6.51, "refractive_index_at_589_nm": 2.71, "refractive_index_at_589_nm_by_polarisation": {"along a": 2.7, "along b": 2.72, "along c": 2.72}, "birefringence_at_long_wavelengths": 0.023, "birefringence_at_589_nm": 0.026, "abbe_number": null, "onset_of_direct_absorption_at_1_per_μm_eV": 3.41, "onset_above_band_gap_eV": 1.46, "onset_of_direct_absorption_at_10_per_μm_eV": 3.92, "direct_absorption_at_589_nm_per_μm": 0.015, "efficiency_of_an_ideal_solar_cell_0.5_μm_thick_by_direct_absorption_percent": 3.0}, "structure": {"cell": {"a": 3.923, "b": 11.793, "c": 5.609}, "sites": [["Al", "1a", 0, 0, 0], ["Al", "2g", 0, 0.3412, 0.0043], ["Al", "2h", 0.5, 0.1637, 0.5115], ["As", "2g", 0, 0.1695, 0.2539], ["P", "1c", 0.5, 0, 0.7572], ["Se", "1b", 0, 0.5, 0.2478], ["Se", "2h", 0.5, 0.3379, 0.7401]], "relaxed_in": "r²SCAN", "starting_structure": "a calculated one, made by putting other elements into a structure from the Materials Project or the Crystallography Open Database and relaxing it with the learned potential PET-OMat"}, "ground_state": {"method": "r²SCAN", "program": "dft", "energy_above_hull_meV_per_atom": 6, "magnetic_order": "none"}, "notes_on_the_results": {"notes": ["Every transition is moved up by 0.42 eV, which makes the least direct gap 1.95 eV, as in HSE06. That is also its band gap, to within 0.02 eV.", "The transition across r²SCAN's least direct gap, at Γ, is weak: its Kane energy 2|p|²/m is 0.01 eV, as a mean over polarisations (0.04 along a, 0.00 along b and 0.00 along c). The first transition at that point whose mean Kane energy is 1 eV or more lies 1.39 eV higher.", "Direct absorption that is under 1 per μm, but can still matter in a thick piece, begins at the least direct gap of 1.95 eV.", "Some polarisation reaches 1 per μm at 2.93 eV, and at 3.46 eV all of them do, a spread of 0.52 eV. By axis, it is first reached at 2.93 eV along a, 3.46 eV along b and 3.44 eV along c. In between, the strongest absorption falls back to 0.99 per μm, at 3.05 eV.", "Up to 9 eV, the mean ε₂, smoothed, has a peak of 18 at 5.6 eV.", "Light of 589 nm lies above the direct gap, so the index there is the real part of a complex one, which we haven't tested and which can change fast with the wavelength. The mean index rises by 0.1354 from 656 to 486 nm, for an Abbe number of 12.7, which doesn't count, since the crystal absorbs at or near those wavelengths.", "Sunlight (AM1.5G) offers 15.8 mA/cm² above the band gap of 1.95 eV, of which a film 500 nm thick on a mirror, with no reflection at its front, absorbs 2.0. With only the radiative loss of a perfect absorber with that gap, a film's efficiency would be 3.0%."]}, "run_times": {"this_property": ["HSE06 single point with band energies (11 atoms, 32 k-points, bands at 5 k-points): 19 s on 16 vCPUs (AMD EPYC).", "r²SCAN single point with independent-particle optics, 2 runs (11 atoms, 64 k-points): 13 s (1 k-point for the optics, 20 empty bands) and 2.4 min (49 empty bands) on 4 vCPUs (AMD EPYC).", "Together these used 15 vCPU-minutes."]}}